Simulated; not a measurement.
{"formula": "La3TaO7", "space_group": "Cmcm", "property": "vacancy", "of": {"defect": "Ta vacancy", "charge": 0}, "method": {"name": "r²SCAN supercell, relaxed in a fixed cell", "program": "dft", "known_error": "In 25 pure metals the vacancy's energy was 0.3 eV from the measured one on average and up to 1.1 eV off, and five vacancies other than O's in compounds with a gap were 0.2 to 1.1 eV too low; no alloy or metallic compound was checked, and of magnetic compounds only two oxides, whose O vacancies were 0.3 and 0.9 eV too high."}, "notes": ["It is in a supercell of 66 atoms that repeats every 10.3 Å.", "In the compound the chemical potential of Ta is at most its element's, and wherever it is lower, the vacancy costs less by as much.", "Only the neutral defect was calculated, though in a crystal with a gap a charged one may cost less.", "The values leave out spin–orbit coupling.", "The remaining notes are on the crystal's structure and ground state.", "In a wide-gap oxide of Ti, V, Nb, Ta, Mo or W, the gap in r²SCAN is typically 0 to 15% below the measured edge of absorption, by our tests."], "caution": "Some of these results are doubtful; see the notes after them.", "structure": {"cell": {"a": 11.198, "b": 7.58, "c": 7.778}, "sites": [["La", "4a", 0, 0, 0], ["La", "8g", 0.227, 0.2982, 0.25], ["Ta", "4b", 0, 0.5, 0], ["O", "4c", 0, 0.4375, 0.25], ["O", "8g", 0.1301, 0.0246, 0.25], ["O", "16h", 0.1242, 0.315, 0.533]], "relaxed_in": "r²SCAN", "starting_structure": "a calculated one from the Materials Project"}, "values": {"formation_energy_with_its_atom_put_in_its_element_eV": 16.17, "the_same_with_no_atom_moved_eV": 19.73, "element_as": "bcc Ta (space group Im-3m)", "change_of_net_moment_muB": 3.0}, "ground_state": {"method": "r²SCAN", "program": "dft", "energy_above_hull_meV_per_atom": 0, "magnetic_order": "none"}, "notes_on_the_results": {"notes": ["Relaxing moves the nearest atoms: 6 O by between 0.02 Å inwards and 0.35 Å outwards. That counts only the distance from the site, and the whole move is up to 0.97 Å. The distances that shorten by 0.4 Å or more, to under 3.6 Å, are 2 La–O from 3.57 to 2.67 Å, 1 O–O from 2.85 to 1.32 Å, 2 O–O from 3.08 to 2.65 Å, 2 O–O from 3.45 to 2.91 Å and 2 O–O from 3.86 to 3.43 Å.", "The crystal's gap in r²SCAN is 3.98 eV, and the vacancy leaves 3.0 empty states in it, about 1.2 eV above the valence band.", "Many real oxides, nitrides and halides trap a hole on one or two anions beside a cation's vacancy, and a functional without exact exchange tends to spread it. So such a vacancy's empty levels may lie much deeper in the gap, and nothing here shows that it is a shallow acceptor.", "A learned potential (PET-OMat) gave DFT its first guess. It also pushed the atoms around this vacancy to look for other minima, and the lowest that it reached in that way led DFT to the form that counts. Such a search can miss a still lower one. Six further starting structures for DFT had a new bond or two between the vacancy's anions. Those gave no clearly lower form. Also relaxed: the same site from a starting structure with bonded anions, 0.12 eV higher (its largest move is O's 1.77 Å and its shortest new contact is O–O at 1.34 Å); the same site from a starting structure with bonded anions, 0.15 eV higher (its largest move is O's 0.83 Å and its shortest new contact is O–O at 1.21 Å); the same site from a starting structure with bonded anions, 1.72 eV higher (its largest move is O's 1.04 Å, its shortest new contact is O–O at 1.40 Å and its highest filled level lies about 1.0 eV above the valence band); the same site from a starting structure with bonded anions, 2.01 eV higher; the same site from the undistorted crystal, 2.42 eV higher."]}, "run_times": {"this_property": ["The learned potential PET-OMat, relaxations of a supercell with a vacancy (65 atoms, 1 defect position): 96 s on 16 vCPUs (Intel Xeon).", "r²SCAN relaxation in a fixed cell, 17 runs (9 k-points): from 39 s (65 atoms, 10 steps) to 2.4 min (65 atoms, spin-polarised, 13 steps) on 16 vCPUs (AMD EPYC), summing to 24 min.", "r²SCAN single point, 23 runs (65 atoms, spin-polarised): from 27 s (9 k-points) to 96 s (18 k-points) on 16 vCPUs, summing to 19 min.", "r²SCAN single point (22 atoms, 54 k-points): 10 s on 4 vCPUs (AMD EPYC).", "Together these used 12 vCPU-hours.", "Its runs, timed or not, include those on the perfect crystal, but not any shared ones behind its element's energy."]}}